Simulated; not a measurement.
{"formula": "C8H14O4", "space_group": "P2_1/c", "property": "relaxed structure and formation energy", "method": {"name": "r²SCAN+rVV10", "program": "dft", "known_error": "On molecular and organic crystals with hydrogen in our tests, none with a Hubbard U, it put 14 formation energies 0.1 eV per atom below their measured enthalpies, and made volumes 5% too small, on average. Its competing phases and elements may have used any of our builds. Put on one zero, their energies agreed within 0.13 meV per atom in nine of ten, but about one magnetic run in fifty ended in another state."}, "notes": ["The hull is built from a list of measured and predicted phases of these elements, in the same method. Most of those were relaxed by a learned potential and then loosely by DFT, which in a few left the potential's cell as it was.", "The formation energy leaves out zero-point energy, which matters with so much hydrogen.", "The cohesive energy is relative to free atoms, and not to free molecules.", "An organic compound can lie far above the hull and still keep, since its bonds change only over high barriers.", "The groups are judged by their atoms' distances, and leave out bonds to metals.", "A label such as C1 counts that element's sites, in the structure's order.", "The formation energy is relative to graphite, H₂ molecules and O₂ molecules.", "Our list of phases has no other structure of this formula, so none was compared.", "In a crystal of molecules, the gap in r²SCAN+rVV10 was typically 35 to 45% narrower than by G₀W₀ in our tests."], "values": {"formation_energy_eV_per_atom": -0.479, "energy_above_hull_meV_per_atom": 88, "cohesive_energy_eV_per_atom": 4.55, "band_gap_eV": 5.67, "gap_is_direct": true, "least_direct_gap_eV": 5.67, "density_g_per_cm3": 1.41, "volume_Å3_per_atom": 7.9, "magnetic_order": "none", "covalent_groups_of_non_metals_per_formula_unit": {"C8H14O4": 1}, "dimensions_of_bonding": 0, "is_polar": false, "nearest_neighbours_Å": {"H–O": 1.02, "C–H": 1.09, "C–O": 1.23}, "neighbours": {"C1, C2 and C3": "2 H at 1.09 to 1.10 Å (105 to 107° apart) and 2 C at 1.50 to 1.52 Å (C–C–C 111 to 115°)", "C4": "2 O at 1.23 and 1.32 Å (123° apart) and 1 C at 1.50 Å", "H1, H2, H3, H4, H5 and H6": "1 C at 1.09 to 1.10 Å", "H7": "1 O at 1.02 Å, facing 1 O at 1.57 Å (O–H···O 175°)", "O1": "1 C at 1.23 Å", "O2": "1 H at 1.02 Å and 1 C at 1.32 Å"}, "lowest_mixture_of_other_formulas": [{"formula": "H2O", "space_group": "R-3", "share_of_atoms": 0.462, "formation_energy_eV_per_atom": -1.067, "structure_is_from": "the Materials Project"}, {"formula": "CH4", "space_group": "I-43m", "share_of_atoms": 0.288, "formation_energy_eV_per_atom": -0.258, "structure_is_from": "the Materials Project"}, {"formula": "C", "share_of_atoms": 0.25}], "energy_above_that_mixture_meV_per_atom": 88}, "structure": {"cell": {"a": 8.53, "b": 5.03, "c": 9.587, "beta": 93.22}, "sites": [["C", "4e", 0.0712, 0.0832, 0.0229], ["C", "4e", 0.1417, 0.0073, 0.1668], ["C", "4e", 0.2804, 0.183, 0.2103], ["C", "4e", 0.3713, 0.0968, 0.3404], ["H", "4e", 0.0386, 0.2058, 0.5219], ["H", "4e", 0.0528, 0.0196, 0.2447], ["H", "4e", 0.1614, 0.0586, 0.947], ["H", "4e", 0.1804, 0.7001, 0.6653], ["H", "4e", 0.2448, 0.1101, 0.7256], ["H", "4e", 0.3648, 0.1896, 0.1285], ["H", "4e", 0.4446, 0.6837, 0.0411], ["O", "4e", 0.3365, 0.5972, 0.9105], ["O", "4e", 0.4927, 0.2493, 0.8729]], "relaxed_in": "r²SCAN+rVV10", "before_relaxation": {"source": "a measured one from the Crystallography Open Database", "space_group": "P2_1/c", "cell": {"a": 8.772, "b": 5.067, "c": 9.885, "beta": 95.92}, "sites": [["C", "4e", 0.0667, 0.0876, 0.0257], ["C", "4e", 0.1454, 0.0061, 0.1634], ["C", "4e", 0.2786, 0.1856, 0.2111], ["C", "4e", 0.3709, 0.0999, 0.3394], ["H", "4e", 0.0301, 0.2326, 0.5319], ["H", "4e", 0.0714, 0.0092, 0.2298], ["H", "4e", 0.1415, 0.0857, 0.9599], ["H", "4e", 0.1826, 0.6735, 0.6578], ["H", "4e", 0.239, 0.1387, 0.7249], ["H", "4e", 0.3461, 0.1972, 0.1396], ["H", "4e", 0.453, 0.694, 0.046], ["O", "4e", 0.3406, 0.5954, 0.9045], ["O", "4e", 0.4877, 0.244, 0.8757]]}}, "measured": ["Measured at 120 K: a = 8.772 Å, b = 5.067 Å, c = 9.885 Å and β = 95.92° (Bhattacharya et al., Crystal Growth & Design, 2013; COD 4508021). The relaxed volume is 6.0% smaller. In the measured cell, the relaxed fractional coordinates put every atom but H within 0.08 Å of its measured place, and every H within 0.27 Å. A measured place of H is often rough, above all where it was found with X-rays, which hardly see H and put it too near the atom that it is bonded to."], "notes_on_the_results": {"notes": ["DFT reaches this structure both by itself and after a learned potential has taken the relaxation's first steps. No distortion of lower symmetry was looked for, except any that an order of spins or orbitals brings, so the crystal may be unstable against one.", "Its volume ends 6% smaller than in the measured structure from which it began. The calculation leaves out thermal and zero-point expansion.", "The strongest bonds, judged by their lengths, form separate C₈H₁₄O₄ groups, and the shortest contact between those is H–O at 1.57 Å. Between atoms other than H it is O–O at 2.59 Å.", "No moments survive from a start with parallel spins.", "The band gap is direct, at a point near k = (0.5, 0.39, 0). The valence bands are as high at the zone-boundary point k = (0.5, 0.5, 0), to within 0.01 eV. Here k is in the reciprocal axes of the conventional cell."]}, "run_times": {"relaxation_and_ground_state": ["The learned potential PET-MAD, first guess at the structure, which DFT may not use (52 atoms): 26 s on 4 vCPUs (AMD EPYC).", "r²SCAN+rVV10 single point, 2 runs (52 atoms, 24 k-points, spin-polarised): 11 to 17 s each on 16 vCPUs (Intel Xeon).", "r²SCAN+rVV10 relaxation, 5 runs (52 atoms): from 7 s (24 k-points, 2 steps) to 31 s (96 k-points, 2 steps) on 16 vCPUs, summing to 98 s.", "r²SCAN+rVV10 single point with band energies, 2 runs (52 atoms, 24 k-points): 11 s (bands at 21 k-points) and 18 s (bands at 70 k-points) on 16 vCPUs (Intel Xeon).", "Together these used 43 vCPU-minutes."]}}